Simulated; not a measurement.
{"formula": "K3YBi2Te6", "space_group": "C2/m", "property": "Bader charges", "method": {"name": "r²SCAN+rVV10, with Bader's analysis of the density", "program": "our DFT code", "known_error": "In our tests on over 100 crystals, our DFT code's and VASP's mean charges of an element differed by 0.01 e in the median, and by about 0.3 e at most, in perchlorates, where our DFT code's match a calculation with all the electrons."}, "notes": ["A Bader charge is not an oxidation state: in a salt it's usually smaller, and in an alloy it also counts how the atoms share the space.", "Our own script averages the atoms' charges, and gives any maximum of the density on a bond between two like atoms of a non-metal or metalloid to those atoms.", "The values leave out spin–orbit coupling.", "The remaining notes are on the crystal's structure and ground state.", "Without spin–orbit coupling, the gap in r²SCAN+rVV10 of a compound of Pb, Bi or Po can be far wider than the real one, as it is in PbTe and Bi₂Te₃.", "With spin–orbit coupling a gap in r²SCAN+rVV10 is usually too narrow, so it needn't be nearer the real one than the gap without."], "values": {"mean_charges_e": {"K": 0.79, "Y": 1.88, "Bi": 0.91, "Te": -1.01}, "mean_basin_volumes_Å3": {"K": 22.6, "Y": 16.8, "Bi": 26.4, "Te": 49.0}}, "structure": {"cell": {"a": 7.833, "b": 13.566, "c": 8.531, "beta": 107.82}, "sites": [["K", "2a", 0, 0, 0], ["K", "4g", 0, 0.3307, 0], ["Y", "2d", 0, 0.5, 0.5], ["Bi", "4h", 0, 0.1663, 0.5], ["Te", "4i", 0.2422, 0, 0.7142], ["Te", "8j", 0.2356, 0.3353, 0.7131]], "relaxed_in": "r²SCAN+rVV10", "starting_structure": "a calculated one from the Alexandria database"}, "ground_state": {"method": "r²SCAN+rVV10", "program": "our DFT code", "energy_above_hull_meV_per_atom": 3, "magnetic_order": "none"}, "run_times": {"this_property": ["Our DFT code, r²SCAN+rVV10 single point with Bader charges (12 atoms, 100 k-points): 18 s on 16 vCPUs (Intel Xeon)."]}}